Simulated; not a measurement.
{"material": "amorphous Ge₇₈Pb₂₂ oxide", "family": "optical oxide films and glasses", "design": {"base": "Ge", "second": "Pb", "second_percent": 22, "third": null, "third_percent": 0, "fourth": null, "fourth_percent": 0}, "nominal_atomic_percent": {"Ge": 28.06, "O": 64.03, "Pb": 7.91}, "method": "The learned potential PET-MAD-S 1.6 cooled 6 melts of about 100 atoms (starting temperature 3300 to 3700 K) at 73 to 82 K/ps, with its pressure corrected to DFT's, to 45% of their starting temperature, and then to 300 K in a few ps. r²SCAN+rVV10 then relaxed each glass's atoms and volume at 0 K. Springs kept the hot anions from pairing. So fast a quench leaves more disorder than a real glass has, and the composition may really crystallise or unmix. VASP then calculated the cells in r²SCAN+rVV10 at one k-point, without spin. A cell counts as relaxed if no force is over 0.15 eV/Å. A learned potential proposes how the ions follow a strain or a field, and directions in which it slides are pinned. That can leave one cell's modulus a fifth too high. The moduli are Voigt's averages, an upper bound. Neighbours are counted within 1.32 times the cation's usual distance to its three nearest anions, and their means are over the cations. The mean bond length averages each kind of bond's median. The formation energy is from the elements' crystals and molecules, whose runs had their own cutoff and k-meshes, with no correction. The electrons' responses are plain r²SCAN's. The spectrum is of independent electrons on a finer mesh, with the empty bands raised by HSE06's shift. Tauc's line is fitted where α is 30,000 to 200,000 per cm, and no gap is given where it ends well below the cells' lowest transitions. The index is at 633 nm, from ε∞ in a finite field, with that spectrum's dispersion.", "check_against_measurements": {"summary": "Against measurements on dense films and bulk glasses of oxides and oxynitrides, this method's mean error, and its root-mean-square error in a change, were: density 1% low and 5% (45 cases); Young's modulus 18% low and 21% (29 cases); index 1% high and 3% (34 cases); dielectric constant κ 3% low and 37% (76 cases); Tauc gap 13% low and 23% (31 cases, and 1 with no value). Over amorphous materials of all sorts, they were 1% high and 2% for 50 bond lengths, and 1% high and 13% for 53 coordination numbers. No formation energy or thermal conductivity was compared.", "properties": {"density": {"bar": "met", "least_change_taken_as_resolved": "12%"}, "Young's modulus": {"bar": "missed, with an error in a change of 21% (23% among films), against a bar of 11% and 64% for predicting no change", "least_change_taken_as_resolved": "26%"}, "refractive index": {"bar": "missed, with an error in a change of 4.1% among films, against a bar of 3.5% and 19% for predicting no change", "least_change_taken_as_resolved": "7%"}, "dielectric constant κ": {"bar": "missed, with an error in a change of 37% (45% among films), against a bar of 15% and 90% for predicting no change", "least_change_taken_as_resolved": "57%"}, "Tauc gap": {"bar": "missed, with an error in a change of 23%, against a bar of 9% and 39% for predicting no change", "least_change_taken_as_resolved": "26%"}, "mean bond length": {"bar": "missed, with an error in a change of 2.7% among films, against a bar of 2% and 22% for predicting no change", "least_change_taken_as_resolved": "4%"}, "mean coordination number": {"bar": "missed, with an error in a change of 13% (15% among films), against a bar of 10% and 69% for predicting no change", "least_change_taken_as_resolved": "17%"}}}, "density_g_per_cm3": {"mean": 5.008, "standard_error": 0.064, "cells": 6}, "youngs_modulus_gpa": {"mean": 39.659, "standard_error": 2.965, "cells": 6}, "refractive_index": {"mean": 1.828, "standard_error": 0.009, "cells": 4}, "static_dielectric_constant": {"mean": 8.841, "standard_error": 0.31, "cells": 4}, "tauc_gap_ev": {"mean": 4.033, "standard_error": 0.018, "cells": 4}, "mean_coordination": {"mean": 4.421, "standard_error": 0.032, "cells": 6}, "mean_bond_length_angstrom": {"mean": 1.976, "standard_error": 0.005, "cells": 6}, "formation_energy_ev_per_atom": {"mean": -1.676, "standard_error": 0.005, "cells": 6}, "reuss_lower_bound_on_youngs_modulus_gpa": 34.781, "neighbours": {"Ge": {"O": {"number": 4.143, "median_distance_angstrom": 1.765}}, "O": {"Ge": {"number": 1.812, "median_distance_angstrom": 1.765}, "Pb": {"number": 0.674, "median_distance_angstrom": 2.545}}, "Pb": {"O": {"number": 5.396, "median_distance_angstrom": 2.545}}}, "spectrum": {"note": "Near and below the gap it includes the defect states that so fast a quench leaves.", "photon_energy_ev": [3.0, 3.5, 4.0, 4.5, 5.0, 5.5, 6.0, 6.5, 7.0], "epsilon_2": [0.0, 0.0, 0.019, 0.151, 0.656, 1.165, 1.989, 2.348, 2.574]}, "notes_on_the_results": {"remarks": ["HSE06's highest filled and lowest empty levels at Γ, which may be a defect's, lie 4.19, 3.98, 3.89, 4.45 eV apart in the cells. It puts the six levels on each side of the gap 0.96 eV further apart, on average, than r²SCAN does.", "Tauc's line is fitted to the cells' mean r²SCAN spectrum of independent electrons, raised by that much, where α is 30,000 to 200,000 cm⁻¹. α first reaches 10,000 cm⁻¹ at 4.40 eV and 100,000 cm⁻¹ at 5.20 eV.", "The cells' own indices are 1.848, 1.815, 1.836, 1.812, and those cells' mean density is 4.994 g/cm³."]}, "run_times": ["melt and quench on the learned potential PET-MAD-S 1.6 (with VASP's single points, to correct its pressure), 6 runs (100 atoms): 8,330 to 11,975 s each on 4 vCPUs (AMD EPYC, Intel Xeon).", "r²SCAN+rVV10 relaxation in VASP, 6 runs (100 atoms): 1,233 to 4,257 s each on 16 vCPUs (AMD EPYC, Intel Xeon).", "r²SCAN response to a field in VASP, 4 runs (100 atoms): 1,482 to 4,002 s each on 16 vCPUs (AMD EPYC, Intel Xeon).", "r²SCAN response to a field in VASP (again, by damped steps, as the Born charges had missed their sum rule), 2 runs (100 atoms): 2,643 to 4,810 s each on 16 vCPUs (AMD EPYC, Intel Xeon).", "r²SCAN+rVV10 force constants in VASP, 4 runs (100 atoms): 1,239 to 1,872 s each on 16 vCPUs (AMD EPYC).", "r²SCAN+rVV10 elastic constants in VASP, 6 runs (100 atoms): 1,847 to 4,219 s each on 16 vCPUs (AMD EPYC, Intel Xeon).", "HSE06 levels in VASP, 4 runs (100 atoms): 312 to 460 s each on 16 vCPUs (Intel Xeon).", "r²SCAN optical spectrum in VASP, 4 runs (100 atoms): 951 to 1,465 s each on 16 vCPUs (AMD EPYC, Intel Xeon)."]}